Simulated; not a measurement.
{"formula": "Cu2AuZn", "space_group": "P4/mmm", "property": "optical response and colour of a metal", "method": {"name": "r²SCAN", "program": "dft", "known_error": "In our tests on 21 metals, its reflectance near 633 nm missed the measured one by 4 percentage points in the median, but by 19 to 28 in copper, TiN and AuAl₂, and in an earlier test by 38 in VN."}, "notes": ["The spectrum is that of independent particles, without local fields or spin–orbit coupling. The free electrons' damping isn't calculated, but taken as 0.1 eV. The transitions between bands are smeared by 0.1 eV, and their lifetimes, which would smooth peaks and dips, are left out.", "A reflectance is a flat surface's at normal incidence, and the colour is that of its mirror reflection in daylight. They and ε are means over polarisations. The film is free-standing and has that mean ε, and the sunlight is AM1.5G. The sphere is far smaller than the wavelength, and a value for a range is a mean over photon energy. The dip is the lowest clear local minimum from 390 to 750 nm, and its place is only rough.", "r²SCAN puts the filled d bands of Cu and Au too high, so any transitions from them begin too low, in a true metal by some tenths of an eV.", "The lowest plasmon is taken as the first energy at which ε₁ rises through zero with an ε₂ under 2, or under 5 if that zero is sharp."], "structure": {"cell": {"a": 3.795, "c": 3.759}, "sites": [["Cu", "2e", 0, 0.5, 0.5], ["Au", "1a", 0, 0, 0], ["Zn", "1c", 0.5, 0.5, 0]], "relaxed_in": "r²SCAN", "starting_structure": "a calculated one from the Alexandria database"}, "values": {"unscreened_plasma_energy_of_free_electrons_eV": 8.48, "least_unscreened_plasma_energy_over_polarisations_eV": 8.15, "polarisation_of_plasmon_and_onset": "none, as they are those of the mean ε", "lowest_plasmon_eV": null, "interband_onset_eV": null, "reflectance_percent": {"450 nm": 50, "550 nm": 62, "633 nm": 81, "650 nm": 84}, "permittivity_at_633_nm": {"ε1": -12, "ε2": 5.0}, "dip_in_reflectance": {"wavelength_nm": 460, "reflectance_percent": 50}, "interband_ε2": {"0.5 eV": 77, "0.75 eV": 27, "1 eV": 10, "1.25 eV": 5.6, "1.5 eV": 3.7, "2 eV": 4.5, "3 eV": 11, "5 eV": 4.9}, "plasmonic_quality_−ε1/ε2_at_633_nm": 2.3, "colour_CIELAB": {"L*": 84, "a*": 7, "b*": 13, "C*": 15}, "sunlight_absorbed_by_an_opaque_piece_percent": 20, "daylight_through_a_10_nm_film_percent": 44, "width_of_hyperbolic_range_eV": 0.0, "absorption_of_a_small_sphere_in_water_um2_per_um3": {"400 to 700 nm": 25, "700 to 1350 nm": 1.1}, "mean_interband_ε2_from_800_to_2500_nm": 18}, "ground_state": {"method": "r²SCAN", "program": "dft", "energy_above_hull_meV_per_atom": 0, "magnetic_order": "none"}, "notes_on_the_results": {"notes": ["The free electrons' plasma energy is 8.48 eV (8.6 across c and 8.2 along c). The mean ε₁ first rises through zero at 9.66 eV, but with an ε₂ of 2.3 that is too damped to count as a plasmon. With such a loss a zero counts only if its width is under a fifth of its energy, and this one's width is more than that energy. The mean ε has no plasmon up to 20 eV.", "Up to 8 eV, the mean ε₂ of the transitions between bands has a local peak of 11 at 3.0 eV. It is already over 1 at 0.3 eV, the lowest energy that is looked at, so no onset is given.", "At 633 nm, depending on the polarisation, it reflects 84% across c and 75% along c, a contrast of 9 points.", "The absorption of a small sphere of it in water has no strong, clear peak between 0.5 and 5 eV, but rises to 95 μm² per μm³ by 5 eV. The sphere's plasmon needs ε₁ near −3.5 and a small ε₂."]}, "run_times": {"this_property": ["r²SCAN single point with independent-particle optics (4 atoms, 1,024 k-points, 18 empty bands, k·p interpolation between the k-points): 2.9 min on 4 vCPUs (AMD EPYC)."]}}